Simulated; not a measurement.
{"formula": "ThOSe", "space_group": "P4/nmm", "property": "point defect", "of": {"defect": "Y on Th's site"}, "method": {"name": "DD-RSH-CAM supercell at one k-point, with the atoms held where r²SCAN left them after a search in PBEsol, and corrected for its size", "program": "VASP 6.6.1, with our DFT code for the band gap and the permittivities, and pydefect 0.10.1 for the correction", "known_error": "Four deep acceptors' levels were 0.4 to 1.2 eV deeper than measured."}, "notes": ["Charges from +1 to −1 were calculated, in a supercell of 48 atoms whose images lie 10.7 Å apart. There, at one mean-value k-point, away from Γ, VASP relaxed eight defect structures with PBEsol, and then, with r²SCAN, the best at each charge that the defect held. A relaxation stops, often at its first step in the second functional, once it is predicted to gain under 4 meV more in the first or 8 meV in the second, and that gain is counted. One that runs out of steps may have up to 50 meV left. The size correction (after Kumagai and Oba) uses a static permittivity of 22 to 26 by axis.", "Only the nearest neighbours are listed, so longer bonds may be left out.", "A shallow level's depth isn't the hybrid's own, since the model takes its mass and permittivity from the study in r²SCAN.", "The remaining notes are on the crystal's structure and ground state.", "The gap in r²SCAN is typically 20 to 30% too narrow, by our tests.", "With spin–orbit coupling a gap in r²SCAN is usually too narrow, so it needn't be nearer the real one than the gap without."], "caution": "Some of these results are doubtful; see the notes after them.", "values": {"host_band_gap_eV": 1.77, "stable_charges": [0, -1], "transition_levels": [{"charges": "0/-1", "above_valence_band_eV": 0.01, "below_conduction_band_eV": 1.76, "kind": "shallow acceptor"}]}, "structure": {"origin_choice": 2, "cell": {"a": 4.038, "c": 7.071}, "sites": [["Th", "2c", 0.25, 0.25, 0.1876], ["O", "2a", 0.75, 0.25, 0], ["Se", "2c", 0.25, 0.25, 0.6384]], "relaxed_in": "r²SCAN", "starting_structure": "a measured one from the Crystallography Open Database"}, "ground_state": {"method": "r²SCAN", "program": "our DFT code", "energy_above_hull_meV_per_atom": 0, "magnetic_order": "none"}, "notes_on_the_results": {"notes": ["VASP then ran DD-RSH-CAM on two of the defect's structures and on the perfect cell, with the atoms held. Those are the states that were stable in r²SCAN or might become so, and the hybrid hasn't tested any other charge. The valence-band top is the perfect cell's highest level, moved by r²SCAN's step from its k-point to the true top, and the gap of 1.8 eV is DD-RSH-CAM's by our DFT code. These values leave out spin–orbit coupling, which narrows the ground state's gap by 0.20 eV. DD-RSH-CAM's share of exact exchange falls from 100% at short range to 13% at long range, which is the inverse of the crystal's electronic permittivity, and is half way between at 0.3 Å. Where a band edge is made of f levels, DD-RSH-CAM's gap can be far too wide. In our tests of CeO₂ and ThO₂, whose f shells are empty, it is 5.0 and 7.3 eV, where HSE06 gives 3.6 and 6.1.", "As the Fermi level rises through the gap, the defect's charge goes from 0 to −1. (0/−1) is shallow: no deeper state of its hole was found, and a hydrogen-like model with a calculated band mass of 0.5 free-electron masses binds it by roughly 0.011 eV. No positive state was found to be stable in the gap.", "Counting from the valence-band top, the study from r²SCAN's energies, in HSE06's gap of 1.6 eV, has (0/−1) shallow, about 0.011 eV from the valence-band top by a hydrogen-like model.", "At a charge of −1, it has 4 O at 2.41 Å and 5 Se at 3.10 to 3.23 Å, where Th had 4 O at 2.42 Å and 5 Se at 3.11 to 3.19 Å.", "In DD-RSH-CAM some of the charge is in a band at a charge of 0, so that state is left out.", "Much of the conduction-band bottom lies on Th, whose 5f levels r²SCAN misplaces, so the defect's levels are less sure than usual.", "These further numbers aren't settled. A state at a charge of 0 isn't counted, since some of the charge is in a band. If it is counted, then by DD-RSH-CAM's own states, at 0 and −1, (0/−1) lies 0.14 eV above the valence-band top. The energy of so spread a hole depends on the cell. At its one k-point, the perfect crystal's highest filled level lies 0.25 eV below the valence-band top, and the hole gains up to 0.25 eV by exchange with itself."]}, "run_times": {"this_property": ["Our DFT code, r²SCAN DFPT permittivity and Born charges with their ground state (6 atoms, 192 k-points, further k-points of its own for the field's response): 30 s on 4 vCPUs (AMD EPYC).", "Our DFT code, RPA@r²SCAN dielectric matrix at one q-point with its ground state (6 atoms, 4 k-points, 1,035 empty bands, 150 eV screening cutoff): 7 s on 16 vCPUs (AMD EPYC).", "Our DFT code, DD-RSH-CAM single point (6 atoms, 128 k-points): 18 s on 16 vCPUs (AMD EPYC).", "Our DFT code, r²SCAN single point (6 atoms, 72 k-points): 6 s on 4 vCPUs (AMD EPYC).", "Our DFT code, HSE06 single point (6 atoms, 128 k-points): 35 s on 16 vCPUs (AMD EPYC).", "Our DFT code, r²SCAN single point with band energies (6 atoms, 144 k-points, bands at 4 k-points): 7 s on 4 vCPUs (AMD EPYC).", "Our DFT code, r²SCAN DFPT Γ-point phonons, permittivity and Born charges with their ground state (6 atoms, 192 k-points, further k-points of its own for the field's response): 34 s on 16 vCPUs (AMD EPYC).", "pydefect, finite-size charge corrections, 10 runs: 2 to 3 s each on 4 vCPUs, summing to 21 s.", "Its runs, timed or not, include those on the perfect crystal, and the semilocal search for the defect's structures."]}}